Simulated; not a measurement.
{"formula": "C10H12N2O3", "space_group": "P2_1", "property": "Bader charges", "method": {"name": "r²SCAN+rVV10, with Bader's analysis of the density", "program": "our DFT code", "known_error": "In our tests on over 100 crystals, our DFT code's and VASP's mean charges of an element differed by 0.01 e in the median, and by about 0.3 e at most, in perchlorates, where our DFT code's match a calculation with all the electrons."}, "notes": ["Sites are numbered by element in the order of the structure's list, and are given only where an element's atoms differ by 0.05 e or more.", "A Bader charge is not an oxidation state: in a salt it's usually smaller, and in an alloy it also counts how the atoms share the space.", "Our own script averages the atoms' charges, and gives any maximum of the density on a bond between two like atoms of a non-metal or metalloid to those atoms.", "The remaining notes are on the crystal's structure and ground state.", "In a crystal of molecules, the gap in r²SCAN+rVV10 was typically 35 to 45% narrower than by G₀W₀ in our tests."], "structure": {"cell": {"a": 6.11, "b": 6.008, "c": 14.292, "beta": 98.95}, "sites": [["C", "2a", 0.0109, 0, 0.4059], ["C", "2a", 0.0503, 0.9298, 0.7549], ["C", "2a", 0.0577, 0.8557, 0.6522], ["C", "2a", 0.0466, 0.9098, 0.1058], ["C", "2a", 0.0875, 0.7394, 0.8236], ["C", "2a", 0.0847, 0.0929, 0.1657], ["C", "2a", 0.1641, 0.3703, 0.9441], ["C", "2a", 0.2719, 0.7369, 0.6418], ["C", "2a", 0.2982, 0.6981, 0.8739], ["C", "2a", 0.3365, 0.515, 0.9338], ["H", "2a", 0.04, 1.003, 0.6065], ["H", "2a", 0.1112, 0.5073, 0.2441], ["H", "2a", 0.1761, 0.0586, 0.7727], ["H", "2a", 0.1918, 0.2277, 0.9908], ["H", "2a", 0.1812, 0.7972, 0.0977], ["H", "2a", 0.2493, 0.1238, 0.2044], ["H", "2a", 0.2715, 0.2098, 0.3886], ["H", "2a", 0.3268, 0.4074, 0.592], ["H", "2a", 0.3697, 0.7558, 0.442], ["H", "2a", 0.4332, 0.8103, 0.8655], ["H", "2a", 0.5011, 0.4849, 0.9726], ["H", "2a", 0.4811, 0.075, 0.5957], ["O", "2a", 0.101, 0.8269, 0.4383], ["O", "2a", 0.4595, 0.8162, 0.6592], ["O", "2a", 0.4761, 0.206, 0.5552], ["N", "2a", 0.1048, 0.1878, 0.3815], ["N", "2a", 0.2185, 0.5287, 0.6112]], "relaxed_in": "r²SCAN+rVV10", "starting_structure": "a measured one from the Crystallography Open Database"}, "values": {"mean_charges_e": {"C": 0.37, "H": 0.23, "O": -1.27, "N": -1.33}, "charges_of_unlike_sites_e": {"C1": 2.0, "C2": 0.03, "C3": 0.37, "C4": -0.05, "C5": -0.02, "C6": -0.05, "C7": -0.05, "C8": 1.55, "C9": -0.05, "C10": -0.05, "H1": 0.12, "H2": 0.04, "H3": 0.04, "H4": 0.05, "H5": 0.05, "H6": 0.06, "H7": 0.52, "H8": 0.56, "H9": 0.64, "H10": 0.04, "H11": 0.04, "H12": 0.62}, "mean_basin_volumes_Å3": {"C": 9.5, "H": 5.3, "O": 18.0, "N": 13.8}}, "ground_state": {"method": "r²SCAN+rVV10", "program": "our DFT code", "energy_above_hull_meV_per_atom": 133, "magnetic_order": "none"}, "notes_on_the_results": {"notes": ["The basins leave out 7% of the cell, where the density is under 0.001 electrons per bohr³.", "The remaining notes are on the crystal's structure and ground state.", "Its volume ends 7% smaller than in the measured structure from which it began. The calculation leaves out thermal and zero-point expansion."]}, "run_times": {"this_property": ["Our DFT code, r²SCAN+rVV10 single point with Bader charges (54 atoms, 72 k-points): 15 s on 16 vCPUs (AMD EPYC)."]}}